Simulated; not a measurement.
{"formula": "Rh2CrSn", "space_group": "P4/mmm", "property": "Bader charges", "method": {"name": "r²SCAN, with Bader's analysis of the density", "program": "our DFT code", "known_error": "In our tests on over 100 crystals, our DFT code's and VASP's mean charges of an element differed by 0.01 e in the median, and by about 0.3 e at most, in perchlorates, where our DFT code's match a calculation with all the electrons."}, "notes": ["A Bader charge is not an oxidation state: in a salt it's usually smaller, and in an alloy it also counts how the atoms share the space.", "Our own script averages the atoms' charges, and gives any maximum of the density on a bond between two like atoms of a non-metal or metalloid to those atoms.", "Electrons between the atoms, as in an electride, count as an atom's unless the density has a maximum there.", "The values leave out spin–orbit coupling.", "The remaining notes are on the crystal's structure and ground state.", "r²SCAN puts the magnetic metals Cr, Fe and Co too low in energy beside many of their compounds, so one that has been made can seem unstable, most of all where that element is among its competing phases.", "r²SCAN can give a metal moments that are too large, or that the real one lacks, and can choose the wrong order."], "caution": "The crystal's structure or ground state is in some doubt; see the notes after the results.", "values": {"mean_charges_e": {"Rh": -0.75, "Cr": 0.91, "Sn": 0.6}, "mean_basin_volumes_Å3": {"Rh": 17.5, "Cr": 10.8, "Sn": 15.5}}, "structure": {"cell": {"a": 4.164, "c": 3.538}, "sites": [["Rh", "2e", 0, 0.5, 0.5], ["Cr", "1a", 0, 0, 0], ["Sn", "1c", 0.5, 0.5, 0]], "relaxed_in": "r²SCAN", "starting_structure": "a calculated one from the Alexandria database"}, "ground_state": {"method": "r²SCAN", "program": "our DFT code", "energy_above_hull_meV_per_atom": 69, "magnetic_order": "antiferromagnetic"}, "notes_on_the_results": {"notes": ["The remaining notes are on the crystal's structure and ground state.", "The crystal lies 69 meV per atom above another structure of this formula, one from the Materials Project in space group I4/mmm."]}, "run_times": {"this_property": ["Our DFT code, r²SCAN single point with Bader charges (8 atoms, 12×12×12 k-mesh, spin-polarised): 19 s on 16 vCPUs (Intel Xeon)."]}}